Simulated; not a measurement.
{"formula": "SiTe", "space_group": "C2", "property": "orbital make-up of the electronic states", "method": {"name": "r²SCAN+rVV10, with Löwdin's projections of the states", "program": "our DFT code", "known_error": "In our tests on 61 crystals, our DFT code and VASP agreed within 0.05 eV on a centre and 1 point on a share nine times in ten, but another choice of orbitals often changes a share by 10 to 60% of itself, and typically moves a centre by 0.1 eV, or by 0.3 for an early metal's d and 0.7 for a metal's p."}, "notes": ["Our DFT code projects the states on free atoms' orbitals, made orthogonal by Löwdin's method, and our own script averages over energy, so counts and shares are approximate.", "A shell's centre is the mean energy of the middle 80% of its filled states, over all its element's atoms, and its marks are the means around their 10% and 90% points. Its count includes its share of the bonds, so a formally empty shell has one too.", "Energies are from the valence-band top, and states are counted down to −17 eV. A shell may have gaps between its marks, so its centre is a mean and needn't be a level. Weight in a distant band can pull a mark far out, and the centre too.", "The shares of the highest filled and the lowest empty state are means over any states that are degenerate with them. Those within 0.3 eV can differ, since a flatter band nearby can outweigh that state.", "These states are calculated without spin–orbit coupling, which would split Te 5p.", "The remaining notes are on the crystal's structure and ground state.", "Without spin–orbit coupling, a narrow gap in r²SCAN+rVV10 of a compound of Sb, Te, Hg or Tl can be too wide as well as too narrow."], "caution": "Some of these results are doubtful; see the notes after them.", "structure": {"cell": {"a": 8.525, "b": 4.097, "c": 7.482, "beta": 109.34}, "sites": [["Si", "4c", 0.1798, 0, 0.4995], ["Te", "4c", 0.0826, 0.9346, 0.7833]], "relaxed_in": "r²SCAN+rVV10", "starting_structure": "a calculated one from the Alexandria database"}, "values": {"filled_shells": {"Si 3p": {"electrons_per_atom": 2.6, "centre_eV": null, "lower_mark_eV": null, "upper_mark_eV": -2.2}, "Te 5s": {"electrons_per_atom": 1.8, "centre_eV": -11.23, "lower_mark_eV": -13.2, "upper_mark_eV": -6.0}, "Te 5p": {"electrons_per_atom": 4.2, "centre_eV": -2.89, "lower_mark_eV": -6.1, "upper_mark_eV": -0.9}}, "shares_within_0.3_eV_of_the_valence_band_top_percent": {"Te 5p": 62, "Si 3p": 23, "the rest": 15}, "shares_within_0.3_eV_of_the_conduction_band_bottom_percent": {"Si 3p": 34, "Te 5p": 21, "Te 5s": 1, "the rest": 44}, "shares_of_the_highest_filled_state_percent": {"Te 5p": 65, "Si 3p": 20, "the rest": 14}, "shares_of_the_lowest_empty_state_percent": {"Si 3p": 31, "Te 5p": 16, "the rest": 53}}, "ground_state": {"method": "r²SCAN+rVV10", "program": "our DFT code", "energy_above_hull_meV_per_atom": 112, "magnetic_order": "none"}, "notes_on_the_results": {"notes": ["Part of Si 3p lies far down, among the s bands, which pull its lower mark down to −11.2 eV, and can pull its centre too, which comes out at −4.99 eV, so neither is given as a value.", "The rest of the states lies in shells that aren't named, such as most elements' outer s, or in no orbital, as between the atoms. At the conduction-band bottom it is so large that the named shells are a poor description.", "The remaining notes are on the crystal's structure and ground state.", "Another structure of this formula, one from Alexandria in space group Cmc2_1, lies 54 meV per atom below the crystal."]}, "run_times": {"this_property": ["Our DFT code, r²SCAN+rVV10 single point with density of states (4 atoms, 256 k-points, 1,800-point k-mesh for the density of states): 17 s on 16 vCPUs (AMD EPYC)."]}}